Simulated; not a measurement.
{"formula": "Au6GaSn2", "space_group": "C2/m", "property": "orbital make-up of the electronic states", "method": {"name": "r²SCAN, with Löwdin's projections of the states", "program": "our DFT code", "known_error": "In our tests on 61 crystals, our DFT code and VASP agreed within 0.05 eV on a centre and 1 point on a share nine times in ten, but another choice of orbitals often changes a share by 10 to 60% of itself, and typically moves a centre by 0.1 eV, or by 0.3 for an early metal's d and 0.7 for a metal's p."}, "notes": ["Our DFT code projects the states on free atoms' orbitals, made orthogonal by Löwdin's method, and our own script averages over energy, so counts and shares are approximate.", "A shell's centre is the mean energy of the middle 80% of its filled states, over all its element's atoms, and its marks are the means around their 10% and 90% points. Its count includes its share of the bonds, so a formally empty shell has one too.", "Energies are from the Fermi level, and states are counted down to −12 eV, or −17 for Ga 4s, Ga 4p, Sn 5s and Sn 5p. A shell may have gaps between its marks, so its centre is a mean and needn't be a level. Weight in a distant band can pull a mark far out, and the centre too.", "Densities of states are of both spins, and are converged to about 5%, except beside narrow peaks and in dips. Those at the Fermi level are averaged over about 0.1 eV, so beside a steep edge they take in its tail.", "The rest of the states lies in shells that aren't named, such as most elements' outer s, or in no orbital, as between the atoms. Most metals' empty p shells aren't projected on, so their neighbours' counts and shares take in part of that weight.", "These states are calculated without spin–orbit coupling, which would split Au 5d and Sn 5p."], "structure": {"cell": {"a": 12.542, "b": 4.26, "c": 8.309, "beta": 120.04}, "sites": [["Au", "4i", 0.1157, 0, 0.807], ["Au", "4i", 0.2701, 0, 0.2937], ["Au", "4i", 0.3712, 0, 0.9546], ["Ga", "2a", 0, 0, 0], ["Sn", "4i", 0.1274, 0, 0.4665]], "relaxed_in": "r²SCAN", "starting_structure": "a calculated one from the Alexandria database"}, "values": {"filled_shells": {"Au 5d": {"electrons_per_atom": 9.7, "centre_eV": -4.68, "lower_mark_eV": -6.3, "upper_mark_eV": -3.0}, "Ga 4s": {"electrons_per_atom": 1.4, "centre_eV": -6.97, "lower_mark_eV": -9.7, "upper_mark_eV": -1.2}, "Ga 4p": {"electrons_per_atom": 2.4, "centre_eV": -4.22, "lower_mark_eV": -7.4, "upper_mark_eV": -0.6}, "Sn 5s": {"electrons_per_atom": 1.7, "centre_eV": -7.07, "lower_mark_eV": -9.8, "upper_mark_eV": -1.5}, "Sn 5p": {"electrons_per_atom": 2.5, "centre_eV": -3.51, "lower_mark_eV": -7.2, "upper_mark_eV": -0.6}}, "states_at_the_fermi_level_per_eV_per_atom": 0.29, "mean_states_per_eV_per_atom_in_ranges_from_the_fermi_level": {"−1.5 to 0 eV": 0.34, "−0.3 to 0 eV": 0.3, "0 to 0.3 eV": 0.3, "0 to 1.5 eV": 0.31}, "shares_at_the_fermi_level_percent": {"Sn 5p": 32, "Au 5d": 18, "Ga 4p": 13, "Sn 5s": 7, "Ga 4s": 3, "the rest": 27}, "states_at_the_fermi_level_per_eV_per_atom_of_its_element": {"Au 5d": 0.077, "Ga 4s": 0.088, "Ga 4p": 0.33, "Sn 5s": 0.093, "Sn 5p": 0.41}}, "ground_state": {"method": "r²SCAN", "program": "our DFT code", "energy_above_hull_meV_per_atom": 32, "magnetic_order": "none"}, "notes_on_the_results": {"notes": ["Within 1.5 eV of the Fermi level the density of states, per eV and atom and averaged over about 0.1 eV, is highest (0.40) at −0.80 eV. Within 1.5 eV of the Fermi level it is lowest (0.28) at +0.60 eV."]}, "run_times": {"this_property": ["Our DFT code, r²SCAN single point with density of states (9 atoms, 10×10×10 k-mesh, 17×17×17 k-mesh for the density of states): 1.8 min on 16 vCPUs (AMD EPYC)."]}}